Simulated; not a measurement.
{"formula": "Sr3PaV2O9", "space_group": "P1", "property": "effective masses", "method": {"name": "r²SCAN+U without spin–orbit coupling or phonons, as the bare bands' conductivity masses, averaged over each edge's carriers at 300 K", "program": "The DFT code and BoltzTraP2 26.3.1", "known_error": "We have no test on magnets or on bands as narrow as its electrons', whose masses depend strongly on the functional and the U, and whose real carriers often hop as small polarons."}, "notes": ["A carrier's mass is the harmonic mean over directions.", "The distance to the next band is the least at one k-point, among the states within 0.1 eV of the edge.", "A density-of-states mass is that of one band with both spins which would hold as many carriers.", "The moments are held in their order, which a real crystal may have lost at 300 K. Another order, even of nearly the same energy, can halve or double a heavy mass.", "These masses can depend strongly on the U, and with the same U two codes differed by a quarter in one of our tests. Real carriers in such a crystal may hop as small polarons, which are left out.", "In reality an actinide's 5f bands are much changed by spin–orbit coupling and by correlation, which are left out, so the figures for any edge that is made of them are only a rough guide.", "Coordinates of k are in the reciprocal axes of the conventional cell.", "The remaining notes are on the crystal's structure and ground state.", "Few compounds of Pa have been made, so a missing competing phase is likelier than usual.", "In our tests on oxides, the gap in r²SCAN with a U missed measured ones by 0.5 eV on average, and was about as often too wide as too narrow.", "r²SCAN+U can choose the wrong magnetic order, or give one to a crystal that really has none.", "With a U, an order of the d orbitals can distort a crystal far more than it really does."], "caution": "Some of these results are doubtful; see the notes after them.", "values": {"electron_mass_mₑ": 12, "electron_masses_by_direction_mₑ": {"at 19° from [1−10]": 5.6, "along [11−1]": 24, "at 24° from [101]": 26}, "electron_density_of_states_mass_mₑ": 7.3, "effective_density_of_conduction_states_at_300_K_per_cm3": 5e+20, "conduction_bottom_at": "near k = (0.41, 0, 0.27)", "distance_to_the_next_conduction_band_of_its_spin_eV": 0.0, "distance_to_the_conduction_bottom_of_the_other_spin_eV": 0.73, "hole_mass_mₑ": 2.9, "hole_masses_by_direction_mₑ": {"at 3° from a": 1.2, "at 3° from [01−1]": 9.4, "at 21° from [011]": 14}, "hole_density_of_states_mass_mₑ": 4.9, "effective_density_of_valence_states_at_300_K_per_cm3": 2.7e+20, "valence_top_at": "zone-boundary point k = (0.5, 0.5, 0.5)", "distance_to_the_next_valence_band_of_its_spin_eV": 0.0, "distance_to_the_valence_top_of_the_other_spin_eV": 2.01}, "structure": {"cell": {"a": 5.641, "b": 7.089, "c": 9.883, "alpha": 89.13, "beta": 89.97, "gamma": 89.87}, "sites": [["Sr", "1a", 0, 0, 0], ["Sr", "1a", 0.0018, 0.6939, 0.6642], ["Sr", "1a", 0.4866, 0.6972, 0.1606], ["Sr", "1a", 0.4936, 0.9989, 0.5], ["Sr", "1a", 0.5037, 0.303, 0.8371], ["Sr", "1a", 0.9957, 0.3009, 0.3367], ["Pa", "1a", 0.498, 0.4981, 0.4995], ["Pa", "1a", 0.9957, 0.4993, 0.9997], ["V", "1a", 0.4977, 0.1507, 0.1677], ["V", "1a", 0.498, 0.8508, 0.8308], ["V", "1a", 0.9927, 0.8479, 0.3316], ["V", "1a", 0.9959, 0.1493, 0.6678], ["O", "1a", 0.0014, 0.3124, 0.8304], ["O", "1a", 0.007, 0.9962, 0.5013], ["O", "1a", 0.1944, 0.3483, 0.5772], ["O", "1a", 0.2151, 0.7055, 0.9006], ["O", "1a", 0.2188, 0.0165, 0.238], ["O", "1a", 0.2757, 0.7032, 0.3943], ["O", "1a", 0.2927, 0.0102, 0.7439], ["O", "1a", 0.2988, 0.3536, 0.0752], ["O", "1a", 0.4965, 0.3096, 0.3308], ["O", "1a", 0.5006, 0.6868, 0.6677], ["O", "1a", 0.5066, 0.9969, 0.0005], ["O", "1a", 0.6867, 0.6483, 0.9189], ["O", "1a", 0.7086, 0.2913, 0.6012], ["O", "1a", 0.7298, 0.9693, 0.2698], ["O", "1a", 0.7812, 0.2912, 0.1031], ["O", "1a", 0.7839, 0.9755, 0.7655], ["O", "1a", 0.8056, 0.6462, 0.4253], ["O", "1a", 0.9908, 0.6863, 0.1687]], "relaxed_in": "r²SCAN+U (U = 1 eV on V)", "starting_structure": "a calculated one from the Alexandria database"}, "ground_state": {"method": "r²SCAN+U", "program": "dft", "energy_above_hull_meV_per_atom": 25, "magnetic_order": "ferromagnetic"}, "notes_on_the_results": {"notes": ["HSE06 puts the conduction bottom at zone-boundary point k = (0.5, 0, 0.5), so the electrons' masses may differ from these.", "The gap of these bands, 0.73 eV, is well under HSE06's, 1.83, but HSE06 can overstate the gaps of such compounds, so either may be the nearer.", "The remaining notes are on the crystal's structure and ground state.", "The crystal's relaxation began in space group P-3m1 with 15 atoms in the primitive cell, and didn't keep that symmetry."]}, "run_times": {"this_property": ["r²SCAN+U single point with band energies, 6 runs (30 atoms, 240 k-points, spin-polarised): from 3.0 min (bands at 1 k-point) to 25 min (bands at 320 k-points) on 16 vCPUs, summing to 80 min.", "BoltzTraP2, band interpolation and Boltzmann transport (30 atoms, 8 bands, 607 irreducible k-points): 6 s on 4 vCPUs (AMD EPYC).", "Together these used 21 vCPU-hours."]}}